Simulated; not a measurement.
{"formula": "Rb3AlO3", "space_group": "C2/m", "property": "phonon spectrum", "method": {"name": "harmonic phonons by finite displacements in r²SCAN", "program": "Our DFT code for the forces and phonopy 4.13 for the interpolation, with our own scripts for the force constants and sums", "known_error": "In our tests of r²SCAN, 11 of 136 crystals with a measured structure had an imaginary mode, and in 7 crystals whose lowest mode was at 20i to 73i cm⁻¹, VASP's lay within 9 cm⁻¹ of it."}, "notes": ["The force constants are from frozen waves at 6 distinct wavevectors, on a superlattice that is at least 13 Å across.", "The LO–TO splitting is from Born charges and ε∞ found by perturbation theory in our DFT code with r²SCAN.", "The optical frequencies at Γ are without the shift of the longitudinal modes.", "The zone's boundary is listed only where a wave doubles the cell.", "The dispersion's lines are in the reciprocal axes of the conventional cell, and run from Γ up to the wave that doubles the primitive cell. A point with * is interpolated, which is least sure for the lowest branches, and can make a real mode imaginary. At ζ = 0 the longitudinal modes have their shift for that direction.", "A negative frequency is an imaginary one.", "Wavevectors q are in the reciprocal axes of the conventional cell. After ≡ comes the shortest equivalent one.", "The remaining notes are on the crystal's structure and ground state.", "The gap in r²SCAN is typically 20 to 30% too narrow, by our tests."], "caution": "Some of these results are doubtful; see the notes after them.", "values": {"has_imaginary_modes": null, "highest_frequency_cm-1": 784, "optical_frequencies_at_gamma_cm-1": [45, 49, 63, 74, 74, 77, 81, 87, 91, 92, 97, 100, 114, 119, 122, 128, 144, 146, 157, 164, 183, 207, 230, 258, 309, 318, 327, 349, 390, 424, 473, 511, 605, 619, 645, 674, 718, 727, 743], "highest_longitudinal_frequency_at_gamma_cm-1": 784, "frequencies_at_zone_boundary_cm-1": {"q = (1, 0, 0) ≡ (0, 1, 0)": [-9, 42, 47, 59, 61, 66, 71, 76, 76, 80, 82, 90, 96, 105, 107, 113, 121, 122, 139, 144, 151, 154, 167, 183, 222, 236, 258, 314, 318, 327, 349, 390, 425, 478, 511, 605, 620, 645, 675, 716, 753, 774], "q = (1, 0, 1/2) ≡ (0, 1, 1/2)": [34, 50, 62, 67, 70, 73, 75, 81, 82, 93, 93, 94, 95, 105, 106, 109, 112, 119, 126, 131, 144, 157, 173, 187, 196, 233, 277, 287, 317, 321, 378, 391, 426, 463, 509, 614, 634, 646, 679, 738, 740, 745], "q = (1/2, 1/2, 1/2)": [39, 48, 54, 56, 70, 70, 73, 75, 85, 90, 90, 92, 95, 98, 105, 107, 115, 122, 125, 134, 154, 157, 177, 185, 202, 217, 282, 316, 322, 330, 350, 379, 421, 471, 509, 613, 638, 650, 678, 721, 741, 754], "q = (0, 0, 1/2)": [43, 47, 49, 54, 57, 71, 73, 74, 79, 81, 84, 87, 102, 104, 108, 109, 112, 118, 120, 122, 171, 174, 182, 186, 201, 221, 267, 307, 320, 329, 376, 399, 415, 466, 510, 614, 631, 646, 720, 721, 724, 743], "q = (1/2, 1/2, 0)": [44, 47, 50, 59, 60, 71, 74, 79, 85, 86, 89, 93, 93, 102, 107, 110, 118, 123, 126, 129, 161, 163, 168, 189, 210, 224, 262, 304, 321, 324, 374, 392, 423, 463, 511, 604, 638, 646, 694, 732, 736, 750]}, "dispersion_cm-1": {"(ζ, 0, 0)": {"ζ = 0": [0, 0, 0, 45, 49, 63, 74, 74, 77, 81, 87, 91, 92, 100, 101, 114, 119, 123, 128, 144, 148, 157, 183, 207, 216, 230, 258, 309, 318, 327, 371, 390, 424, 473, 511, 606, 634, 645, 718, 727, 727, 743], "ζ = 1/2*": [40, 46, 50, 57, 67, 69, 72, 80, 81, 85, 86, 88, 99, 103, 108, 114, 119, 123, 127, 127, 154, 163, 179, 186, 206, 219, 268, 301, 323, 323, 374, 392, 422, 464, 511, 604, 638, 647, 702, 722, 740, 748], "ζ = 1": [-9, 42, 47, 59, 61, 66, 71, 76, 76, 80, 82, 90, 96, 105, 107, 113, 121, 122, 139, 144, 151, 154, 167, 183, 222, 236, 258, 314, 318, 327, 349, 390, 425, 478, 511, 605, 620, 645, 675, 716, 753, 774]}, "(0, ζ, 0)": {"ζ = 0": [0, 0, 0, 45, 49, 63, 74, 74, 77, 85, 87, 91, 97, 100, 104, 114, 122, 128, 144, 146, 146, 157, 164, 183, 224, 250, 258, 309, 318, 327, 349, 390, 431, 473, 511, 605, 619, 645, 674, 718, 743, 784], "ζ = 1/2*": [15, 32, 43, 49, 56, 65, 69, 70, 81, 84, 88, 89, 94, 97, 108, 109, 122, 127, 139, 149, 150, 155, 165, 183, 226, 237, 258, 315, 318, 327, 349, 388, 430, 475, 511, 605, 620, 645, 674, 717, 747, 779], "ζ = 1": [-9, 42, 47, 59, 61, 66, 71, 76, 76, 80, 82, 90, 96, 105, 107, 113, 121, 122, 139, 144, 151, 154, 167, 183, 222, 236, 258, 314, 318, 327, 349, 390, 425, 478, 511, 605, 620, 645, 675, 716, 753, 774]}, "(0, 0, ζ)": {"ζ = 0": [0, 0, 0, 45, 50, 63, 74, 74, 79, 81, 87, 91, 92, 97, 100, 114, 119, 123, 128, 144, 157, 163, 183, 206, 207, 230, 258, 309, 318, 332, 364, 390, 424, 473, 511, 615, 628, 645, 718, 719, 727, 743], "ζ = 1/4*": [25, 30, 46, 50, 53, 65, 73, 73, 74, 77, 87, 94, 96, 103, 104, 112, 113, 119, 125, 135, 160, 171, 184, 196, 204, 225, 263, 307, 323, 327, 369, 396, 420, 469, 511, 615, 630, 645, 719, 720, 726, 743], "ζ = 1/2": [43, 47, 49, 54, 57, 71, 73, 74, 79, 81, 84, 87, 102, 104, 108, 109, 112, 118, 120, 122, 171, 174, 182, 186, 201, 221, 267, 307, 320, 329, 376, 399, 415, 466, 510, 614, 631, 646, 720, 721, 724, 743]}}, "density_of_states": {"bin_width_cm-1": 40, "percent_of_modes": [2, 18, 21, 10, 6, 5, 2, 4, 4, 4, 2, 2, 2, 0, 0, 5, 3, 2, 6, 0], "percent_imaginary": "<0.1"}, "mean_frequency_cm-1": null, "zero_point_energy_meV_per_atom": null, "vibrational_entropy_J_per_K_mol_atoms": null, "isochoric_heat_capacity_J_per_K_mol_atoms": null}, "structure": {"cell": {"a": 7.27, "b": 11.414, "c": 6.773, "beta": 104.38}, "sites": [["Rb", "4g", 0, 0.1974, 0], ["Rb", "4h", 0, 0.268, 0.5], ["Rb", "4i", 0.3701, 0, 0.1528], ["Al", "4i", 0.1566, 0, 0.6457], ["O", "4i", 0.0979, 0, 0.3662], ["O", "8j", 0.226, 0.3735, 0.2387]], "relaxed_in": "r²SCAN", "starting_structure": "a calculated one from the Materials Project"}, "ground_state": {"method": "r²SCAN", "program": "our DFT code", "energy_above_hull_meV_per_atom": 0, "magnetic_order": "none"}, "notes_on_the_results": {"notes": ["It isn't settled whether any mode is imaginary. The lowest calculated mode is 9i cm⁻¹ at the zone-boundary point q = (1, 0, 0) ≡ (0, 1, 0). That mode's stiffness is within the calculation's noise of zero. It has 80% of its kinetic energy on Rb and 20% on O. Rb moves furthest.", "The sums over the modes don't count as values, since they need every mode to be real, which is in doubt. With every imaginary mode taken as a real one of the same size, the sums over the zone give a mean frequency of 262 cm⁻¹, a zero-point energy of 48.7 meV per atom, and at 298 K an entropy of 30.9 and a heat capacity of 20.9 J/(K·mol of atoms). The lowest gap in the spectrum runs from 250 to 258 cm⁻¹.", "The remaining notes are on the crystal's structure and ground state.", "Learned potentials relaxed some other structures of this formula and put them higher, and DFT didn't calculate them, so one may still be lower."]}, "run_times": {"this_property": ["Our DFT code, r²SCAN single point, 31 runs: from 9 s (14 atoms, 4×4×4 k-mesh) to 59 s (28 atoms, 32 k-points) on 4 vCPUs, summing to 13 min.", "Our DFT code, r²SCAN single point, 75 runs (28 atoms, 32 k-points): 8 to 24 s each on 16 vCPUs, summing to 15 min.", "Our DFT code, r²SCAN DFPT permittivity and Born charges with their ground state (14 atoms, 32 k-points, further k-points of its own for the field's response): 11 s on 16 vCPUs (AMD EPYC).", "phonopy, phonon spectrum and thermal properties from given force constants (14 atoms): 5 s on 4 vCPUs (AMD EPYC).", "phonopy, phonon density of states from given force constants (14 atoms): 3 s on 4 vCPUs (AMD EPYC).", "phonopy, phonon dispersion from given force constants (14 atoms): 2 s on 4 vCPUs (AMD EPYC).", "Together these used 5.0 vCPU-hours."]}}